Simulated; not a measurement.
{"formula": "Y2MoO6", "space_group": "C2/c", "property": "effective masses", "method": {"name": "r²SCAN without spin–orbit coupling or phonons, as the bare bands' conductivity masses, averaged over each edge's carriers at 300 K", "program": "The DFT code and BoltzTraP2 26.3.1", "known_error": "We have no test on bands as narrow as its electrons', whose masses depend strongly on the functional, and whose real carriers often hop as small polarons, while in our tests the holes' masses of nine semiconductors were 13% off HSE06's."}, "notes": ["A carrier's mass is the harmonic mean over directions.", "The distance to the next band is the least at one k-point, among the states within 0.1 eV of the edge.", "Values are capped at 50 mₑ. A heavier mass is only rough, and the interpolation's noise can make it far too light.", "Coordinates of k are in the reciprocal axes of the conventional cell.", "The remaining notes are on the crystal's structure and ground state.", "The gap in r²SCAN is typically 20 to 30% too narrow, by our tests."], "values": {"electron_mass_mₑ": 12, "electron_masses_by_direction_mₑ": {"at 4° from c": 5.0, "at 4° from the normal to the bc plane": 34, "along b": 48}, "electron_density_of_states_mass_mₑ": 14, "effective_density_of_conduction_states_at_300_K_per_cm3": 1.3e+21, "conduction_bottom_at": "zone-boundary point k = (1, 0, 0)", "distance_to_the_next_conduction_band_eV": 0.0, "hole_mass_mₑ": 2.4, "hole_masses_by_direction_mₑ": {"along c": 0.81, "normal to the bc plane": "over 50", "along b": "over 50"}, "hole_density_of_states_mass_mₑ": 5.7, "effective_density_of_valence_states_at_300_K_per_cm3": 3.4e+20, "valence_top_at": "Γ", "distance_to_the_next_valence_band_eV": 0.28}, "structure": {"cell": {"a": 16.381, "b": 11.032, "c": 5.353, "beta": 108.41}, "sites": [["Y", "4e", 0, 0.1077, 0.25], ["Y", "4e", 0, 0.6358, 0.25], ["Y", "8f", 0.1679, 0.1162, 0.8789], ["Mo", "8f", 0.1545, 0.3594, 0.4399], ["O", "8f", 0.0722, 0.2355, 0.5838], ["O", "8f", 0.08, 0.4682, 0.4872], ["O", "8f", 0.0917, 0.0187, 0.0787], ["O", "8f", 0.106, 0.2801, 0.1339], ["O", "8f", 0.2281, 0.296, 0.7408], ["O", "8f", 0.2354, 0.4482, 0.3643]], "relaxed_in": "r²SCAN", "starting_structure": "a measured one from the Crystallography Open Database"}, "ground_state": {"method": "r²SCAN", "program": "dft", "energy_above_hull_meV_per_atom": 0, "magnetic_order": "none"}, "notes_on_the_results": {"notes": ["Holes, whose edge lies at Γ: 0.81 mₑ along c, 130 normal to the bc plane and 190 along b, with a harmonic mean of 2.39. Their density-of-states mass, with all bands and valleys, is 5.71 mₑ. At the edge's own wavevector, the next band lies 0.30 eV lower. Among the states within 0.1 eV of the edge, that vertical distance falls to about 0.28 eV."]}, "run_times": {"this_property": ["r²SCAN single point with band energies, 5 runs (36 atoms, 24 k-points): from 21 s (bands at 42 k-points) to 1.7 min (bands at 320 k-points) on 16 vCPUs (AMD EPYC), summing to 6.8 min.", "BoltzTraP2, band interpolation and Boltzmann transport (36 atoms, 8 bands, 546 irreducible k-points): 6 s on 4 vCPUs (AMD EPYC).", "Together these used 1.8 vCPU-hours."]}}